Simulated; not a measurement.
{"formula": "K2PdC2", "space_group": "P-3m1", "property": "Seebeck coefficient against doping and temperature", "of": {"carriers": "electrons"}, "method": {"name": "Boltzmann equation at a constant relaxation time, on r²SCAN's bands with spin–orbit coupling", "program": "The DFT code and BoltzTraP2 26.3.1", "known_error": "In our only tests with gaps over 1 eV in r²SCAN, on three oxides and TiCoSb, whose gaps reach 2.2 eV, it fell short of all 14 measured coefficients, typically by a third."}, "notes": ["BoltzTraP2 interpolated the bands from 427 k-points that symmetry leaves distinct, and misses further points near the edges by about 1 meV.", "Each mass is that of one parabolic band with as many electrons and the same conductivity or Seebeck coefficient.", "The values without an axis are for grains of all orientations side by side.", "While one sign of carrier conducts, the coefficient depends on how the relaxation time changes with energy, and not on its length. The second set of values has scattering in proportion to the density of states, which in doped crystals missed measurements by more, nearly always falling short, and sometimes had the wrong sign.", "The highest power factor is sought among the dopings of 10¹⁷ to 10²¹ per cm³ that give the coefficient the carriers' own sign, and leave the Fermi level within 0.5 eV of the gap.", "Doping only moves the Fermi level in the static crystal's bands, which is crude at 10²¹ per cm³. Phonon drag and polarons are left out, and whether the crystal can be so doped or so heated isn't calculated.", "The remaining notes are on the crystal's structure and ground state.", "In an intermetallic compound, boride, carbide or silicide of a transition metal, the gap in r²SCAN can be too wide as well as too narrow."], "caution": "Some of these results are doubtful; see the notes after them.", "values": {"net_doping_per_cm3": [1e+18, 1e+19, 1e+20, 1e+21], "seebeck_coefficient_microvolt_per_K": {"300 K": [-495, -300, -126, -34], "600 K": [-588, -391, -202, -65], "900 K": [-642, -445, -252, -90]}, "seebeck_coefficient_with_scattering_by_density_of_states_microvolt_per_K": {"300 K": [-443, -250, -87, -9], "600 K": [-533, -336, -150, -31], "900 K": [-585, -388, -196, -54]}, "seebeck_coefficient_by_axis_microvolt_per_K": {"a": {"300 K": [-496, -300, -126, -27], "600 K": [-586, -388, -199, -53], "900 K": [-636, -438, -244, -76]}, "c": {"300 K": [-495, -300, -126, -38], "600 K": [-590, -392, -204, -71], "900 K": [-645, -449, -256, -96]}}, "conductivity_over_relaxation_time_1e18_per_ohm_m_s": {"300 K": [0.067, 0.67, 6.4, 50], "600 K": [0.062, 0.62, 6.1, 48], "900 K": [0.058, 0.57, 5.6, 46]}, "conductivity_over_relaxation_time_by_axis_1e18_per_ohm_m_s": {"a": {"300 K": [0.038, 0.37, 3.6, 26], "600 K": [0.035, 0.35, 3.4, 25], "900 K": [0.031, 0.31, 3.0, 23]}, "c": {"300 K": [0.13, 1.3, 12, 99], "600 K": [0.12, 1.2, 11, 96], "900 K": [0.11, 1.1, 11, 93]}}, "undoped_seebeck_coefficient_microvolt_per_K": {"900 K": -201}, "undoped_seebeck_coefficient_with_scattering_by_density_of_states_microvolt_per_K": {"900 K": -727}, "undoped_seebeck_coefficient_by_axis_microvolt_per_K": {"a": {"900 K": -926}, "c": {"900 K": 19}}, "undoped_conductivity_over_relaxation_time_1e18_per_ohm_m_s": {"900 K": 0.0028}, "undoped_conductivity_over_relaxation_time_by_axis_1e18_per_ohm_m_s": {"a": {"900 K": 0.00099}, "c": {"900 K": 0.0065}}, "undoped_carriers_of_each_sign_per_cm3": {"900 K": 3.1e+16}, "fermi_level_above_the_conduction_band_bottom_eV": {"300 K": [-0.09, -0.02, 0.07, 0.3], "600 K": [-0.23, -0.11, 0.03, 0.29], "900 K": [-0.39, -0.21, -0.02, 0.28]}, "conductivity_mass_in_electron_masses": {"300 K": [0.42, 0.42, 0.44, 0.56], "600 K": [0.45, 0.45, 0.47, 0.58], "900 K": [0.49, 0.49, 0.5, 0.61]}, "seebeck_mass_in_electron_masses": {"300 K": [1.0, 1.0, 1.0, 1.2], "600 K": [1.0, 1.0, 1.1, 1.1], "900 K": [1.1, 1.1, 1.1, 1.1]}, "highest_power_factor_over_relaxation_time_1e10_W_per_m_K2_s": {"300 K": 10, "600 K": 28, "900 K": 46}, "doping_at_that_power_factor_per_cm3": {"300 K": 9e+19, "600 K": 3e+20, "900 K": 4e+20}, "seebeck_coefficient_at_that_power_factor_microvolt_per_K": {"300 K": -136, "600 K": -138, "900 K": -151}, "gap_of_these_bands_eV": 1.5}, "structure": {"cell": {"a": 5.113, "c": 5.26}, "sites": [["K", "2d", "1/3", "2/3", 0.2826], ["Pd", "1a", 0, 0, 0], ["C", "2c", 0, 0, 0.38]], "relaxed_in": "r²SCAN", "starting_structure": "a calculated one from the Materials Project"}, "ground_state": {"method": "r²SCAN", "program": "dft", "energy_above_hull_meV_per_atom": 0, "magnetic_order": "none"}, "notes_on_the_results": {"notes": ["The bands have a gap of 1.50 eV, against a gap of 1.58 eV without spin–orbit coupling.", "Within 0.3 eV of their bottom, the conduction bands have minima at L (3 valleys). Valleys with a barrier of under 15 meV between them count as one.", "The undoped values hang on the gap, and the coefficient above all on the assumption that electrons and holes have the same relaxation time. At 900 K they hold only for a perfect crystal, since a real one's defects can outnumber so few carriers. At 900 K the coefficient can be tens of μV/K off, since the sums count no state over 18 kT from the Fermi level. At 300 and 600 K the gap is too wide for the sums to give them."]}, "run_times": {"this_property": ["r²SCAN+SOC single point with band energies, 3 runs (5 atoms, 5×5×5 k-mesh): from 7 s (bands at 55 k-points) to 9 s (bands at 255 k-points) on 16 vCPUs (AMD EPYC), summing to 24 s.", "BoltzTraP2, band interpolation and Boltzmann transport (5 atoms, 6 bands, 427 irreducible k-points): 9 s on 4 vCPUs (AMD EPYC).", "BoltzTraP2, band interpolation and search for valleys (5 atoms, 6 bands, 427 irreducible k-points): 5 s on 4 vCPUs (AMD EPYC).", "Together these used 7.3 vCPU-minutes."]}}